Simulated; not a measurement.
{"formula": "Cs2RbCu2F7", "space_group": "I4/mmm", "property": "orbital make-up of the electronic states", "method": {"name": "r²SCAN+U (U = 3 eV on Cu), with Löwdin's projections of the states", "program": "our DFT code", "known_error": "In our tests on eleven compounds of Cr to Ni, VASP's U, which acts on other orbitals than our DFT code's, gave the d states 1 to 9 points more of the valence edge, in one made the lowest empty state another band's, and moved the d states' centre up by up to 0.4 eV and the anion's p down by up to 0.6 in the five where those were compared, while another choice of orbitals often changes a share by 10 to 60% of itself."}, "notes": ["Our DFT code projects the states on free atoms' orbitals, made orthogonal by Löwdin's method, and our own script averages over energy, so counts and shares are approximate.", "A shell's centre is the mean energy of the middle 80% of its filled states, over all its element's atoms, and its marks are the means around their 10% and 90% points. Its count includes its share of the bonds, so a formally empty shell has one too.", "What a shell has below the lowest energy that is counted, as in the 2s bands of N, O and F, is left out, so its count can be short.", "Energies are from the valence-band top, and states are counted down to −12 eV, or −17 for Cs 5p and Rb 4p. A shell may have gaps between its marks, so its centre is a mean and needn't be a level. Weight in a distant band can pull a mark far out, and the centre too.", "The U lowers the filled states of the shell that it acts on and raises the empty ones, so these figures depend on its size.", "The shares of the highest filled and the lowest empty state are means over any states that are degenerate with them. Those within 0.3 eV can differ, since a flatter band nearby can outweigh that state.", "The rest of the states lies in shells that aren't named, such as most elements' outer s, or in no orbital, as between the atoms. Most metals' empty p shells aren't projected on, so their neighbours' counts and shares take in part of that weight.", "The empty d shell of Cs isn't projected on, so the other atoms' shares take in part of that weight.", "These states are calculated without spin–orbit coupling, which would split Cs 5p and Rb 4p.", "The remaining notes are on the crystal's structure and ground state.", "In our tests on five chlorides and bromides, the gap in r²SCAN with a U was up to 1.5 eV too narrow. We have tested no fluoride, whose gap may be several eV too narrow.", "r²SCAN+U can choose the wrong magnetic order, or give one to a crystal that really has none."], "caution": "The crystal's structure or ground state is in some doubt; see the notes after the results.", "values": {"filled_shells": {"Cs 5p": {"electrons_per_atom": 5.9, "centre_eV": -6.51, "lower_mark_eV": -7.0, "upper_mark_eV": -4.9}, "Rb 4p": {"electrons_per_atom": 6.0, "centre_eV": -8.15, "lower_mark_eV": -8.3, "upper_mark_eV": -7.4}, "Cu 3d": {"electrons_per_atom": 9.1, "centre_eV": -3.5, "lower_mark_eV": -5.4, "upper_mark_eV": -1.5}, "F 2p": {"electrons_per_atom": 5.8, "centre_eV": -2.87, "lower_mark_eV": -5.2, "upper_mark_eV": -1.8}}, "shares_within_0.3_eV_of_the_valence_band_top_percent": {"F 2p": 53, "Cu 3d": 46, "the rest": 1}, "shares_within_0.3_eV_of_the_conduction_band_bottom_percent": {"Cu 3d": 80, "F 2p": 16, "the rest": 4}, "shares_of_the_highest_filled_state_percent": {"F 2p": 54, "Cu 3d": 45, "the rest": 1}, "shares_of_the_lowest_empty_state_percent": {"Cu 3d": 82, "F 2p": 11, "the rest": 7}}, "structure": {"cell": {"a": 4.27, "c": 21.997}, "sites": [["Cs", "4e", 0, 0, 0.182], ["Rb", "2a", 0, 0, 0], ["Cu", "4e", 0, 0, 0.412], ["F", "2b", 0, 0, 0.5], ["F", "4e", 0, 0, 0.3262], ["F", "8g", 0, 0.5, 0.088]], "relaxed_in": "r²SCAN+U (U = 3 eV on Cu)", "starting_structure": "a calculated one from the Alexandria database"}, "ground_state": {"method": "r²SCAN+U", "program": "our DFT code", "energy_above_hull_meV_per_atom": 31, "magnetic_order": "antiferromagnetic"}, "notes_on_the_results": {"notes": ["The highest energy at which Cs 5p holds most of the states is −6.08 eV, and the next band begins 0.35 eV above that. The highest energy at which Rb 4p holds most of the states is −7.98 eV, and the next band begins 0.70 eV above that.", "The remaining notes are on the crystal's structure and ground state.", "In rougher runs, whose k-points may differ, another magnetic order lies only 2.9 meV per Cu above the one that is given, and has a gap in r²SCAN+U that is about 0.5 eV narrower.", "The electrons with a U may settle in several states, and this is the lowest that a search found in this cell."]}, "run_times": {"this_property": ["Our DFT code, r²SCAN+U single point with density of states (24 atoms, 100 k-points, 900-point k-mesh for the density of states, spin-polarised): 4.6 min on 16 vCPUs (Intel Xeon)."]}}